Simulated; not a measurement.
{"formula": "Mg31NiO32", "space_group": "Pm-3m", "property": "refractive index and optical absorption", "method": {"name": "r²SCAN+U by independent particles, moved to HSE06's gap, without excitons, local fields, phonons or spin–orbit coupling", "program": "dft", "known_error": "We have no test on magnets, and in our tests on 54 other crystals with direct gaps over 1.2 eV, it missed the refractive index measured below the gap by 3% on average."}, "notes": ["In a magnet one shift for all transitions is crude, and those within an ion's own shell, which colour many such crystals, are missing.", "But for a few atoms, the crystal's cell is nearly 32 copies of a smaller one. The smaller cell's bands and phonon branches are folded into this one's zone, so a gap may be direct, or a state or mode lie at Γ, only by that folding.", "The onsets share the error of HSE06's gap. In our tests on 44 magnetic insulators of 3d metals, HSE06 missed the measured gap, mostly an edge of absorption, by 0.7 eV on average, and was usually too wide.", "The remaining notes are on the crystal's structure and ground state.", "In our tests on oxides of divalent Mn or Ni, the gap in r²SCAN with a U was mostly too narrow, by up to 1.8 eV.", "r²SCAN+U can choose the wrong magnetic order, or give one to a crystal that really has none."], "caution": "The crystal's structure or ground state is in some doubt; see the notes after the results.", "structure": {"cell": {"a": 8.407}, "sites": [["Mg", "1a", 0, 0, 0], ["Mg", "3c", 0, 0.5, 0.5], ["Mg", "3d", 0.5, 0, 0], ["Mg", "12i", 0, 0.2501, 0.2501], ["Mg", "12j", 0.5, 0.2505, 0.2505], ["Ni", "1b", 0.5, 0.5, 0.5], ["O", "6e", 0.25, 0, 0], ["O", "6f", 0.2488, 0.5, 0.5], ["O", "8g", 0.2502, 0.2502, 0.2502], ["O", "12h", 0.2502, 0.5, 0]], "relaxed_in": "r²SCAN+U (U = 2.4 eV on Ni)", "starting_structure": "a guess, made by putting other elements into another crystal's structure, and relaxing or resizing it with learned potentials"}, "values": {"refractive_index_at_long_wavelengths": 1.68, "electronic_permittivity": 2.83, "refractive_index_at_589_nm": 1.7, "abbe_number": 70, "onset_of_direct_absorption_at_1_per_μm_eV": 6.15, "onset_above_band_gap_eV": 0.44, "onset_of_direct_absorption_at_10_per_μm_eV": 7.11, "direct_absorption_at_589_nm_per_μm": 0, "efficiency_of_an_ideal_solar_cell_0.5_μm_thick_by_direct_absorption_percent": 0.0}, "ground_state": {"method": "r²SCAN+U", "program": "dft", "energy_above_hull_meV_per_atom": 1, "magnetic_order": "ferromagnetic", "kind_of_order_is_decided_in_this_method": false}, "notes_on_the_results": {"notes": ["Every transition is moved up by 1.33 eV, which makes the least direct gap 6.11 eV, as in HSE06. The band gap in HSE06 is 5.72 eV, and without phonons nothing is absorbed between the two.", "The transition across r²SCAN+U's least direct gap, at Γ, is weak: its Kane energy 2|p|²/m is 0.12 eV, as a mean over polarisations. Several states lie at each end, and the Kane energy is summed over those at one end. The first transition at that point whose mean Kane energy is 1 eV or more lies 0.77 eV higher.", "Up to 13 eV, the mean ε₂, smoothed, has a peak of 3.1 at 11.0 eV.", "The remaining notes are on the crystal's structure and ground state.", "The magnetic order is undecided, since the lowest states are too close to rank with confidence. The spins lie 8.4 Å or more apart and hardly couple, so they would be paramagnetic at all but the lowest temperatures."]}, "run_times": {"this_property": ["HSE06 single point (64 atoms, 2×2×2 k-mesh, spin-polarised): 50 s on 16 vCPUs (AMD EPYC).", "r²SCAN+U single point with independent-particle optics, 2 runs (64 atoms, 128 k-points, spin-polarised): 1.9 min (1 k-point for the optics, 107 empty bands) and 51 min (153 empty bands) on 16 vCPUs (AMD EPYC).", "Together these used 14 vCPU-hours."]}}